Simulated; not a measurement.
{"formula": "C24H28Co2", "space_group": "P-1", "property": "band gap", "method": {"name": "HSE06, without phonons or spin–orbit coupling", "program": "dft", "known_error": "In our tests on 44 magnetic insulators of 3d metals, HSE06 missed the measured gap, mostly an edge of absorption, by 0.7 eV on average, and was usually too wide."}, "notes": ["HSE06's band edges were sought on its k-mesh, at points where the ground state's bands lie at or near their edges, and where its own levels pointed to a narrower gap. So a place that symmetry doesn't fix is usually taken from those bands, and is only rough.", "HSE06 can open a false gap in a magnetic chalcogenide, pnictide or intermetallic compound of V, Cr, Fe, Co or Ni that is really a metal, or make a real gap far too wide: in one of our tests three times the measured one.", "Excitations within a partly filled d shell can absorb light far below this gap.", "Coordinates of k are in the reciprocal axes of the conventional cell.", "The remaining notes are on the crystal's structure and ground state.", "r²SCAN+rVV10 can choose the wrong magnetic order, or give one to a crystal that really has none."], "structure": {"cell": {"a": 7.834, "b": 8.002, "c": 9.041, "alpha": 68.48, "beta": 83.83, "gamma": 62.23}, "sites": [["Co", "2i", 0.1112, 0.106, 0.2807], ["C", "2i", 0.0049, 0.903, 0.3481], ["C", "2i", 0.0507, 0.8995, 0.4999], ["C", "2i", 0.0691, 0.7217, 0.304], ["C", "2i", 0.1399, 0.8937, 0.7392], ["C", "2i", 0.1621, 0.7677, 0.6509], ["C", "2i", 0.1944, 0.3248, 0.1461], ["C", "2i", 0.2472, 0.1849, 0.0678], ["C", "2i", 0.2521, 0.8273, 0.891], ["C", "2i", 0.3041, 0.5495, 0.6941], ["C", "2i", 0.2916, 0.2166, 0.3035], ["C", "2i", 0.3672, 0.989, 0.1791], ["C", "2i", 0.4005, 0.0091, 0.3232], ["H", "2i", 0.0151, 0.36, 0.6399], ["H", "2i", 0.0523, 0.7628, 0.1755], ["H", "2i", 0.1, 0.4856, 0.0957], ["H", "2i", 0.1694, 0.9206, 0.9614], ["H", "2i", 0.2009, 0.2186, 0.9476], ["H", "2i", 0.2212, 0.6159, 0.3428], ["H", "2i", 0.2494, 0.4681, 0.655], ["H", "2i", 0.2899, 0.67, 0.9646], ["H", "2i", 0.2786, 0.2825, 0.3916], ["H", "2i", 0.3389, 0.4745, 0.8228], ["H", "2i", 0.3869, 0.839, 0.8675], ["H", "2i", 0.4397, 0.5322, 0.6378], ["H", "2i", 0.4269, 0.8494, 0.1568], ["H", "2i", 0.485, 0.8874, 0.4298]], "relaxed_in": "r²SCAN+rVV10", "starting_structure": "a measured one from the Crystallography Open Database"}, "values": {"band_gap_eV": 2.6, "gap_type": "indirect", "valence_top_at": "zone-boundary point k = (0.5, 0, 0)", "conduction_bottom_at": "near k = (0.26, 0.04, 0.37)", "least_direct_gap_eV": 2.65, "least_direct_gap_at": "near k = (0.28, 0.11, 0.12)", "sizes_of_the_largest_moments_within_atomic_spheres_μB": {"Co": 0.85}}, "ground_state": {"method": "r²SCAN+rVV10", "program": "dft", "energy_above_hull_meV_per_atom": 156, "band_gap_eV": 1.22, "magnetic_order": "antiferromagnetic"}, "notes_on_the_results": {"notes": ["The remaining notes are on the crystal's structure and ground state.", "Its volume ends 5% smaller than in the measured structure from which it began. The calculation leaves out thermal and zero-point expansion."]}, "run_times": {"this_property": ["HSE06 single point with band energies (54 atoms, 18 k-points, bands at 8 k-points, spin-polarised): 1.8 min on 16 vCPUs (AMD EPYC)."]}}